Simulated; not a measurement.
{"formula": "Rb2Hg2Te2S", "space_group": "C2/m", "property": "electric field gradients and quadrupole couplings", "method": {"name": "r²SCAN+rVV10", "program": "dft", "known_error": "These runs use's own PAW data, which differ from the ground state's."}, "notes": ["The gradients are for atoms at rest. Vzz is the tensor's principal value of largest size. A coupling is the size of eQVzz/h, for the isotope's tabulated quadrupole moment Q (Stone, IAEA, INDC(NDS)-0833, 2021).", "Spin–orbit coupling is left out, which can move the gradients at and beside Hg and Te. In our tests it moved some heavy elements' by next to nothing, and Bi's in Bi₂Se₃ by over half.", "We haven't compared a gradient at Hg with measurement, so the known error doesn't cover it.", "The remaining notes are on the crystal's structure and ground state.", "Without spin–orbit coupling, a narrow gap in r²SCAN+rVV10 of a compound of Sb, Te, Hg or Tl can be too wide as well as too narrow."], "values": {"sites": {"Rb": {"Vzz_1e21_V_per_m2": 4.68, "asymmetry": 0.29, "isotope": "87Rb", "quadrupole_coupling_size_MHz": 15.1, "highest_NQR_line_MHz": 7.66}, "Hg": {"Vzz_1e21_V_per_m2": 21.4, "asymmetry": 0.12, "Vzz_axis": "along c", "isotope": "201Hg", "quadrupole_coupling_size_MHz": 201, "highest_NQR_line_MHz": 101}, "Te": {"Vzz_1e21_V_per_m2": 23.5, "asymmetry": 0.75}, "S": {"Vzz_1e21_V_per_m2": 19.6, "asymmetry": 0.06, "isotope": "33S", "quadrupole_coupling_size_MHz": 32.8, "highest_NQR_line_MHz": 16.4}}}, "structure": {"cell": {"a": 14.62, "b": 4.614, "c": 8.558, "beta": 122.78}, "sites": [["Rb", "4i", 0.4491, 0, 0.6984], ["Hg", "4i", 0.1963, 0, 0.1013], ["Te", "4i", 0.1787, 0, 0.7218], ["S", "2a", 0, 0, 0]], "relaxed_in": "r²SCAN+rVV10", "starting_structure": "a calculated one from the Alexandria database"}, "ground_state": {"method": "r²SCAN+rVV10", "program": "dft", "energy_above_hull_meV_per_atom": 26, "magnetic_order": "none"}, "run_times": {"this_property": ["r²SCAN+rVV10 single point with electric field gradients (7 atoms, 189 k-points): 28 s on 4 vCPUs (Intel Xeon)."]}}